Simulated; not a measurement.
{"formula": "SrCu4P2", "space_group": "R-3m", "property": "optical response and colour of a metal", "method": {"name": "r²SCAN", "program": "dft", "known_error": "In our tests on 21 metals, its reflectance near 633 nm missed the measured one by 4 percentage points in the median, but by 19 to 28 in copper, TiN and AuAl₂, and in an earlier test by 38 in VN."}, "notes": ["The spectrum is that of independent particles, without local fields or spin–orbit coupling. The free electrons' damping isn't calculated, but taken as 0.1 eV. The transitions between bands are smeared by 0.1 eV, and their lifetimes, which would smooth peaks and dips, are left out.", "A reflectance is a flat surface's at normal incidence, and the colour is that of its mirror reflection in daylight. They and ε are means over polarisations. The film is free-standing and has that mean ε, and the sunlight is AM1.5G. The sphere is far smaller than the wavelength, and a value for a range is a mean over photon energy.", "r²SCAN puts the filled d bands of Cu too high, so any transitions from them begin too low, in a true metal by some tenths of an eV.", "The lowest plasmon is taken as the first energy at which ε₁ rises through zero with an ε₂ under 2, or under 5 if that zero is sharp. The strongest peak of energy loss can lie far higher. Over 8 eV ε₁ often grazes zero, so the plasmon can be many eV wide, and another zero could have counted. Its energy hasn't been tested against measurement."], "caution": "The crystal's structure or ground state is in some doubt; see the notes after the results.", "structure": {"cell": {"a": 4.034, "c": 23.288}, "sites": [["Sr", "3a", 0, 0, 0], ["Cu", "6c", 0, 0, 0.1448], ["Cu", "6c", 0, 0, 0.4352], ["P", "6c", 0, 0, 0.245]], "relaxed_in": "r²SCAN", "starting_structure": "a calculated one, made by putting other elements into a structure from the Materials Project or the Crystallography Open Database and relaxing it with the learned potential PET-OMat"}, "values": {"unscreened_plasma_energy_of_free_electrons_eV": 2.94, "least_unscreened_plasma_energy_over_polarisations_eV": 2.59, "polarisation_of_plasmon_and_onset": "across c", "lowest_plasmon_eV": 15.29, "interband_onset_eV": null, "reflectance_percent": {"450 nm": 44, "550 nm": 45, "633 nm": 45, "650 nm": 45}, "permittivity_at_633_nm": {"ε1": 9.1, "ε2": 16}, "interband_ε2": {"0.5 eV": 5.1, "0.75 eV": 2.0, "1 eV": 3.7, "1.25 eV": 5.9, "1.5 eV": 16, "2 eV": 15, "3 eV": 11, "5 eV": 7.4}, "colour_CIELAB": {"L*": 73, "a*": -1, "b*": 1, "C*": 1}, "sunlight_absorbed_by_an_opaque_piece_percent": 57, "daylight_through_a_10_nm_film_percent": 28, "width_of_hyperbolic_range_eV": 0.0, "absorption_of_a_small_sphere_in_water_um2_per_um3": {"400 to 700 nm": 14, "700 to 1350 nm": 3.0}, "mean_interband_ε2_from_800_to_2500_nm": 5.8}, "ground_state": {"method": "r²SCAN", "program": "dft", "energy_above_hull_meV_per_atom": 12, "magnetic_order": "none"}, "notes_on_the_results": {"notes": ["The free electrons' plasma energy is 2.94 eV (3.1 across c and 2.6 along c). The plasmon is given for light polarised across c, where the crystal conducts best. That polarisation's ε₁ first rises through zero at 0.75 eV, but with an ε₂ of 5.3 that is too damped to count as a plasmon. The lowest zero that is sharp, or has little loss, is the plasmon at 15.29 eV. By axis, the lowest plasmons are: none under 8 eV (a zero at 0.75 eV is too damped) across c and 0.71 eV along c.", "Up to 8 eV, the mean ε₂ of the transitions between bands has a local peak of 17 at 1.7 eV. For light polarised across c, the ε₂ of the transitions between bands is already over 1 at 0.3 eV, the lowest energy that is looked at, so no onset is given. A clear window, in which it stays under 1 just above the plasmon, is looked for only where the plasmon lies under 5 eV.", "At 633 nm, depending on the polarisation, it reflects 47% across c and 41% along c, a contrast of 6 points.", "Between 0.5 and 5 eV, a small sphere of it in water absorbs with its most prominent peak at 0.66 eV, where its cross-section for each volume is 14 μm² per μm³ and ε is −2.5 + 2.4i for the polarisation that absorbs most. By 5 eV that cross-section has risen further, to 53. The sphere's plasmon needs ε₁ near −3.5 and a small ε₂.", "From 6.49 eV to 6.98 eV, ε₁ is negative for one polarisation and positive for another, and that is the widest of several such stretches. But to count as hyperbolic it has to be larger in size than ε₂ in both, and no such range is 0.05 eV wide. Within that stretch it comes nearest at 6.91 eV, where ε is 0.57 + 7.4i across c and −0.55 + 7.4i along c.", "The remaining notes are on the crystal's structure and ground state.", "Learned potentials relaxed some other structures of this formula and put them higher, and DFT didn't calculate them, so one may still be lower."]}, "run_times": {"this_property": ["r²SCAN single point with independent-particle optics (7 atoms, 578 k-points, 289-point k-mesh for the optics, 88 bands, k·p interpolation between the k-points): 43 s on 4 vCPUs (AMD EPYC)."]}}